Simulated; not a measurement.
{"formula": "Ca2CuZn2P3", "space_group": "P6_3/mmc", "property": "point defect", "of": {"defect": "Cu on Zn's site"}, "method": {"name": "DD-RSH-CAM supercell at one k-point, with the atoms held where r²SCAN left them after a search in PBEsol, and corrected for its size", "program": "VASP 6.6.1, with our DFT code for the band gap and the permittivities, and pydefect 0.10.1 for the correction", "known_error": "This sort of defect wasn't checked systematically, but donors' levels deeper than 0.1 eV were 0.4 eV from measured ones on average, and anion vacancies' 0.2 eV."}, "notes": ["Charges from +1 to −3 were calculated, in a supercell of 112 atoms whose images lie 10.6 Å apart. There, at one mean-value k-point, away from Γ, VASP relaxed 15 defect structures with PBEsol, and then, with r²SCAN, the best at each charge that the defect held. A relaxation stops, often at its first step in the second functional, once it is predicted to gain under 4 meV more in the first or 8 meV in the second, and that gain is counted. One that runs out of steps may have up to 50 meV left. The size correction (after Kumagai and Oba) uses a static permittivity of 16 to 20 by axis.", "VASP then ran DD-RSH-CAM on two of the defect's structures and on the perfect cell, with the atoms held. Those are the states that were stable in r²SCAN or might become so, with any other spin that lay lowest in PBEsol but that neither of the two could hold, and the hybrid hasn't tested any other charge. The valence-band top is the perfect cell's highest level, moved by r²SCAN's step from its k-point to the true top, and the gap of 0.9 eV is DD-RSH-CAM's by our DFT code. DD-RSH-CAM's share of exact exchange falls from 100% at short range to 10% at long range, which is the inverse of the crystal's electronic permittivity, and is half way between at 0.4 Å. In our tests DD-RSH-CAM gives Cu₂O its measured gap, but makes those of CuCl, CuBr and CuI 0.5 to 0.8 eV too wide.", "Where Cu has a partly filled d or f shell, its levels are less sure, since its structures and spins come from semilocal functionals, and a hybrid too can misplace such a shell.", "Only the nearest neighbours are listed, so longer bonds may be left out."], "caution": "Some of these results are doubtful; see the notes after them.", "structure": {"cell": {"a": 4.015, "c": 21.465}, "sites": [["Ca", "4e", 0, 0, 0.1586], ["Cu", "2c", "1/3", "2/3", 0.25], ["Zn", "4f", "1/3", "2/3", 0.5424], ["P", "2d", "1/3", "2/3", 0.75], ["P", "4f", "1/3", "2/3", 0.0749]], "relaxed_in": "r²SCAN", "starting_structure": "a measured one from the Crystallography Open Database"}, "values": {"host_band_gap_eV": 0.94, "stable_charges": [0, -1], "further_charges_may_be_stable": true, "transition_levels": [{"charges": "0/-1", "above_valence_band_eV": null, "below_conduction_band_eV": null}]}, "ground_state": {"method": "r²SCAN", "program": "our DFT code", "energy_above_hull_meV_per_atom": 0, "magnetic_order": "none"}, "notes_on_the_results": {"notes": ["As the Fermi level rises through the gap, the defect's charge goes from 0 to −1. (0/−1) isn't settled: at a charge of 0, not every starting structure settled in the search for a distortion that traps its hole. It isn't known whether the defect can turn positive.", "Counting from the valence-band top, the study from r²SCAN's energies, in HSE06's gap of 0.9 eV, has (0/−1) not settled.", "At a charge of −1, it has 4 P at 2.38 to 2.54 Å and 3 Zn at 2.83 to 2.87 Å, where Zn had 4 P at 2.42 to 2.52 Å and 3 Zn at 2.95 Å.", "In DD-RSH-CAM some of the charge is in a band at a charge of 0, so that state is left out.", "These further numbers aren't settled. A state at a charge of 0 isn't counted, since some of the charge is in a band. If it is counted, then by DD-RSH-CAM's own states, at 0 and −1, (0/−1) lies 0.13 eV inside the valence band. The energy of so spread a hole depends on the cell. At its one k-point, the perfect crystal's highest filled level lies 0.44 eV below the valence-band top, and the hole gains up to 0.14 eV by exchange with itself.", "The remaining notes are on the crystal's structure and ground state.", "In r²SCAN, a gap as narrow as this crystal's is often half the real one, or less."]}, "run_times": {"this_property": ["Our DFT code, r²SCAN DFPT permittivity and Born charges with their ground state (16 atoms, 162 k-points, further k-points of its own for the field's response): 88 s on 16 vCPUs (AMD EPYC).", "Our DFT code, RPA@r²SCAN dielectric matrix at one q-point with its ground state (16 atoms, 4 k-points, 1,250 empty bands, 150 eV screening cutoff): 32 s on 16 vCPUs (AMD EPYC).", "Our DFT code, DD-RSH-CAM single point (16 atoms, 98 k-points): 2.0 min on 16 vCPUs (AMD EPYC).", "Our DFT code, DD-RSH-CAM's screened stand-in single point with band energies (16 atoms, 98 k-points, bands at 1 k-point): 2.9 min on 16 vCPUs (AMD EPYC).", "Our DFT code, r²SCAN single point (16 atoms, 72 k-points): 12 s on 4 vCPUs (AMD EPYC).", "Our DFT code, HSE06 single point with band energies (16 atoms, 98 k-points, bands at 1 k-point): 2.2 min on 16 vCPUs (AMD EPYC).", "Our DFT code, r²SCAN single point with band energies (16 atoms, 98 k-points, bands at 4 k-points): 12 s on 4 vCPUs (AMD EPYC).", "Our DFT code, r²SCAN DFPT Γ-point phonons, permittivity and Born charges with their ground state (16 atoms, 162 k-points, further k-points of its own for the field's response): 1.8 min on 16 vCPUs (AMD EPYC).", "pydefect, finite-size charge corrections, 15 runs: 2 to 4 s each on 4 vCPUs, summing to 38 s.", "Its runs, timed or not, include those on the perfect crystal, and the semilocal search for the defect's structures."]}}